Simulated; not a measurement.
{"formula": "Ba3Bi4", "space_group": "Cmcm", "property": "electric field gradients and quadrupole couplings", "method": {"name": "r²SCAN+rVV10", "program": "dft", "known_error": "In our tests on 74 crystals, 83 quadrupole couplings of various elements lay typically 10% from the measured ones, and within 25% four times in five, though small ones can be far off."}, "notes": ["The gradients are for atoms at rest. Vzz is the tensor's principal value of largest size. A coupling is the size of eQVzz/h, for the isotope's tabulated quadrupole moment Q (Stone, IAEA, INDC(NDS)-0833, 2021, and for Bi arXiv:2503.19488). A site's number counts its element's sites in the structure's order. The gradients are calculated with harder PAW data than usual, which can change the gradients at elements other than Bi by about a tenth.", "Spin–orbit coupling is left out, which can move the gradients at and beside Bi. In our tests it moved some heavy elements' by next to nothing, and Bi's in Bi₂Se₃ by over half."], "caution": "Some of these results are doubtful; see the notes after them.", "structure": {"cell": {"a": 4.95, "b": 12.77, "c": 17.391}, "sites": [["Ba", "4c", 0, 0.049, 0.25], ["Ba", "8f", 0, 0.3241, 0.0965], ["Bi", "4a", 0, 0, 0], ["Bi", "4c", 0, 0.7713, 0.25], ["Bi", "8f", 0, 0.3869, 0.6066]], "relaxed_in": "r²SCAN+rVV10", "starting_structure": "a calculated one from the Alexandria database"}, "values": {"sites": {"Ba1": {"Vzz_1e21_V_per_m2": -1.51, "asymmetry": 0.28, "isotope": "137Ba", "quadrupole_coupling_size_MHz": 8.59, "highest_NQR_line_MHz": 4.35}, "Ba2": {"Vzz_1e21_V_per_m2": 3.59, "asymmetry": 0.36, "isotope": "137Ba", "quadrupole_coupling_size_MHz": 20.5, "highest_NQR_line_MHz": 10.5}, "Bi1": {"Vzz_1e21_V_per_m2": -105, "asymmetry": 0.41, "Vzz_axis": "at 90° to its shortest bond (to Bi)", "isotope": "209Bi", "quadrupole_coupling_size_MHz": 1073, "highest_NQR_line_MHz": 176}, "Bi2": {"Vzz_1e21_V_per_m2": -51.1, "asymmetry": 0.9, "Vzz_axis": "along a", "isotope": "209Bi", "quadrupole_coupling_size_MHz": 522, "highest_NQR_line_MHz": 81.0}, "Bi3": {"Vzz_1e21_V_per_m2": 93.4, "asymmetry": 0.76, "Vzz_axis": "towards a neighbouring Bi", "isotope": "209Bi", "quadrupole_coupling_size_MHz": 954, "highest_NQR_line_MHz": 151}}}, "ground_state": {"method": "r²SCAN+rVV10", "program": "dft", "energy_above_hull_meV_per_atom": 14, "magnetic_order": "none"}, "notes_on_the_results": {"notes": ["By Löwdin's projections, Bi1's p orbital along the axis of Vzz holds 1.43 electrons, and the two across it 0.95 each on average; Bi2's p orbital along the axis of Vzz holds 1.38 electrons, and the two across it 1.11 each on average; Bi3's p orbital along the axis of Vzz holds 0.89 electrons, and the two across it 1.30 each on average. These counts move charge from anions to cations, so they compare only between sites with like neighbours, and to about 0.03 electron. In our tests such counts followed large changes of a gradient, but not always those of about 10%.", "At Ba1 and Ba2, a coarser mesh of k-points may change the gradient by up to a quarter, or by 0.04 × 10²¹ V/m² where it is small.", "Where the asymmetry is near 1, Vzz's sign and axis say little.", "The remaining notes are on the crystal's structure and ground state.", "Spin–orbit coupling takes the ground state's density of states at the Fermi level from 0.22 to 0.28 per eV per atom."]}, "run_times": {"this_property": ["r²SCAN+rVV10 single point with electric field gradients, 2 runs (14 atoms, 800 eV cutoff): 57 s (160 k-points) and 99 s (450 k-points) on 16 vCPUs (AMD EPYC).", "r²SCAN+rVV10 single point (14 atoms, 160 k-points): 28 s on 16 vCPUs (AMD EPYC).", "Together these used 49 vCPU-minutes."]}}